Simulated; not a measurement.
{"formula": "Na6CdO4", "space_group": "P4_2/nmc", "property": "effective masses", "method": {"name": "r²SCAN without spin–orbit coupling or phonons, as the bare bands' conductivity masses, averaged over each edge's carriers at 300 K", "program": "The DFT code and BoltzTraP2 26.3.1", "known_error": "We have no test on bands as narrow as its holes', whose masses depend strongly on the functional, and whose real carriers often hop as small polarons, while in our tests the electrons' masses of 12 semiconductors were 8% off HSE06's."}, "notes": ["A carrier's mass is the harmonic mean over directions.", "The distance to the next band is the least at one k-point, among the states within 0.1 eV of the edge.", "Coordinates of k are in the reciprocal axes of the conventional cell.", "The remaining notes are on the crystal's structure and ground state.", "The gap of an oxide of Zn, Cd, In or tetravalent Sn in r²SCAN is often half the real one."], "caution": "The crystal's structure or ground state is in some doubt; see the notes after the results.", "values": {"electron_mass_mₑ": 0.36, "electron_masses_by_direction_mₑ": {"in the ab plane": 0.35, "along c": 0.37}, "electron_density_of_states_mass_mₑ": 0.35, "effective_density_of_conduction_states_at_300_K_per_cm3": 5.2e+18, "conduction_bottom_at": "Γ", "distance_to_the_next_conduction_band_eV": 2.38, "hole_mass_mₑ": 10, "hole_masses_by_direction_mₑ": {"in the ab plane": 8.7, "along c": 16}, "hole_density_of_states_mass_mₑ": 21, "effective_density_of_valence_states_at_300_K_per_cm3": 2.4e+21, "valence_top_at": "near k = (0.2, 0.2, 0)", "distance_to_the_next_valence_band_eV": 0.0}, "structure": {"origin_choice": 2, "cell": {"a": 7.598, "c": 5.471}, "sites": [["Na", "4d", 0.25, 0.25, 0.187], ["Na", "8f", 0.5345, 0.4655, 0.25], ["Cd", "2a", 0.75, 0.25, 0.75], ["O", "8g", 0.25, 0.0083, 0.449]], "relaxed_in": "r²SCAN", "starting_structure": "a calculated one from the Alexandria database"}, "ground_state": {"method": "r²SCAN", "program": "dft", "energy_above_hull_meV_per_atom": 0, "magnetic_order": "none"}, "notes_on_the_results": {"notes": ["The remaining notes are on the crystal's structure and ground state.", "Learned potentials relaxed some other structures of this formula and put them higher, and DFT didn't calculate them, so one may still be lower."]}, "run_times": {"this_property": ["r²SCAN single point with band energies, 6 runs (22 atoms, 45 k-points): from 7 s (bands at 27 k-points) to 32 s (bands at 320 k-points) on 16 vCPUs (Intel Xeon), summing to 2.1 min.", "r²SCAN single point with band energies (22 atoms, 45 k-points, bands at 1 k-point): 11 s on 4 vCPUs (Intel Xeon).", "BoltzTraP2, band interpolation and Boltzmann transport (22 atoms, 11 bands, 338 irreducible k-points): 11 s on 4 vCPUs (AMD EPYC).", "Together these used 36 vCPU-minutes."]}}